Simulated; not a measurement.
{"formula": "BN", "space_group": "F-43m", "property": "the optical frequencies, with the atoms that move in each", "method": {"name": "lattice dynamics at Γ, starting from the crystal as relaxed in B3LYP", "program": "our DFT code", "run_in": "B3LYP", "as_run": ["Our DFT code calculated the vibrations at Γ by perturbation theory in B3LYP, for the relaxed crystal."], "in_general": "The harmonic frequencies at the zone centre of the primitive cell are calculated in the ground state's own method and magnetic order, for a metal or an insulator. They leave out the longitudinal shift, anharmonicity and the rest of the zone, so they can't show that a crystal is stable. Against 15 or more crystals' measurements, r²SCAN's and HSE06's highest frequency was typically 2 or 3% off, more if soft. Our DFT code gives the force constants, or VASP the forces on displaced atoms, from which our own scripts take them. The scripts impose the crystal's symmetry and the acoustic sum rule, and find the modes."}, "notes": ["Our DFT code calculated the vibrations at Γ by perturbation theory in B3LYP, for the relaxed crystal."], "values": {"lowest_optical_vibration_at_Γ_in_cm⁻¹": 1052, "highest_vibration_at_Γ_without_the_longitudinal_shift_in_cm⁻¹": 1052}, "structure": {"cell": {"a": 3.617}, "sites": [["B", "4a", 0, 0, 0], ["N", "4c", 0.25, 0.25, 0.25]], "relaxed_in": "B3LYP", "starting_structure": "a measured one from the Crystallography Open Database"}, "notes_on_the_results": {"notes": ["Optical vibrations at Γ in cm⁻¹: 1052 (×3). Its kinetic energy is 56% B and 44% N. In a polar crystal these are the transverse frequencies.", "Each element's frequency in cm⁻¹, if one of its atoms moved in every primitive cell, all in step, with the other atoms held, as a root mean square over sites and directions: B 791 and N 694. That leaves out the forces between an atom and its own copies, the nearest 2.6 Å away, so an atom that moved alone could be far faster. The root mean square of all the frequencies at Γ, with the three acoustic ones as zero, is 744 cm⁻¹."]}, "run_times": {"this_calculation": ["Our DFT code, B3LYP DFPT Γ-point phonons with their ground state (2 atoms, 9×9×9 k-mesh): 7 s on 16 vCPUs (Intel Xeon)."]}}